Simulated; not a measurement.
{"formula": "Mg5CuAg2", "space_group": "Pbam", "property": "optical response and colour of a metal", "method": {"name": "r²SCAN", "program": "dft", "known_error": "In our tests on 21 metals, its reflectance near 633 nm missed the measured one by 4 percentage points in the median, but by 19 to 28 in copper, TiN and AuAl₂, and in an earlier test by 38 in VN."}, "notes": ["The spectrum is that of independent particles, without local fields or spin–orbit coupling. The free electrons' damping isn't calculated, but taken as 0.1 eV. The transitions between bands are smeared by 0.1 eV, and their lifetimes, which would smooth peaks and dips, are left out.", "A reflectance is a flat surface's at normal incidence, and the colour is that of its mirror reflection in daylight. They and ε are means over polarisations. The film is free-standing and has that mean ε, and the sunlight is AM1.5G. The sphere is far smaller than the wavelength, and a value for a range is a mean over photon energy.", "r²SCAN puts the filled d bands of Ag too high, so any transitions from them begin too low, in a true metal by some tenths of an eV.", "The lowest plasmon is taken as the first energy at which ε₁ rises through zero with an ε₂ under 2, or under 5 if that zero is sharp. The strongest peak of energy loss can lie far higher. Over 8 eV ε₁ often grazes zero, so the plasmon can be many eV wide, and another zero could have counted. Its energy hasn't been tested against measurement."], "values": {"unscreened_plasma_energy_of_free_electrons_eV": 6.76, "least_unscreened_plasma_energy_over_polarisations_eV": 6.24, "polarisation_of_plasmon_and_onset": "along c", "lowest_plasmon_eV": 9.67, "interband_onset_eV": null, "reflectance_percent": {"450 nm": 79, "550 nm": 82, "633 nm": 83, "650 nm": 83}, "permittivity_at_633_nm": {"ε1": -26, "ε2": 15}, "interband_ε2": {"0.5 eV": 76, "0.75 eV": 48, "1 eV": 46, "1.25 eV": 37, "1.5 eV": 31, "2 eV": 13, "3 eV": 5.7, "5 eV": 1.6}, "plasmonic_quality_−ε1/ε2_at_633_nm": 1.7, "colour_CIELAB": {"L*": 93, "a*": 0, "b*": 2, "C*": 2}, "sunlight_absorbed_by_an_opaque_piece_percent": 18, "daylight_through_a_10_nm_film_percent": 25, "width_of_hyperbolic_range_eV": 0.0, "absorption_of_a_small_sphere_in_water_um2_per_um3": {"400 to 700 nm": 11, "700 to 1350 nm": 2.2}, "mean_interband_ε2_from_800_to_2500_nm": 45}, "structure": {"cell": {"a": 5.781, "b": 11.173, "c": 4.528}, "sites": [["Mg", "2a", 0, 0, 0], ["Mg", "4g", 0.1166, 0.2687, 0], ["Mg", "4h", 0.1623, 0.6089, 0.5], ["Cu", "2c", 0, 0.5, 0], ["Ag", "4h", 0.1529, 0.8693, 0.5]], "relaxed_in": "r²SCAN", "starting_structure": "a calculated one from the Alexandria database"}, "ground_state": {"method": "r²SCAN", "program": "dft", "energy_above_hull_meV_per_atom": 36, "magnetic_order": "none"}, "notes_on_the_results": {"notes": ["The free electrons' plasma energy is 6.76 eV (6.2 along a, 7.0 along b and 7.0 along c). The plasmon is given for light polarised along c, where the crystal conducts best. With the transitions between bands, the lowest plasmon lies at 9.67 eV, where that polarisation's ε₁ rises through zero and ε₂, with the free electrons' part, is 0.89.", "For light polarised along c, the ε₂ of the transitions between bands is already over 1 at 0.3 eV, the lowest energy that is looked at, so no onset is given. A clear window, in which it stays under 1 just above the plasmon, is looked for only where the plasmon lies under 5 eV.", "At 633 nm, depending on the polarisation, it reflects 86% along a, 83% along b and 81% along c, a contrast of 5 points.", "Between 0.5 and 5 eV, a small sphere of it in water absorbs with its most prominent peak at 4.93 eV, where its cross-section for each volume is 315 μm² per μm³ and ε is −3.3 + 1.6i. The sphere's plasmon needs ε₁ near −3.5 and a small ε₂."]}, "run_times": {"this_property": ["r²SCAN single point with independent-particle optics (16 atoms, 210 k-points, 105-point k-mesh for the optics, 196 bands, k·p interpolation between the k-points): 4.2 min on 4 vCPUs (Intel Xeon)."]}}